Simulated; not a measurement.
{"formula": "C13H19BO3", "space_group": "P-1", "property": "spin–orbit splittings at the band edges", "method": {"name": "r²SCAN with spin–orbit coupling", "program": "dft", "known_error": "In our tests on 11 semiconductors with no atom heavier than tellurium, r²SCAN's split-off energies were typically 5% under the measured ones (in Carrier and Wei, arXiv:cond-mat/0403409), while its gaps are usually too narrow, and its spin splittings have had only one test against measurement (Sakano et al., arXiv:1205.3005)."}, "notes": ["The bands, and so the gap, were made self-consistent with spin–orbit coupling, with no atom moved.", "The crystal has an inversion, which with time reversal keeps every level twofold, so no band's spins are split.", "Coordinates of k are in the reciprocal axes of the conventional cell.", "The remaining notes are on the crystal's structure and ground state.", "In a crystal of molecules, the gap in r²SCAN+rVV10 was typically 35 to 45% narrower than by G₀W₀ in our tests."], "values": {"r²SCAN_gap_without_the_coupling_eV": 4.23, "r²SCAN_gap_with_the_coupling_eV": 4.23, "valence_top_at": "near k = (−0.33, 0.33, 0.33)", "conduction_bottom_at": "zone-boundary point k = (0.5, −0.5, 0)", "valence_spin_splitting_meV": 0, "valence_spin_splitting_coefficient_α_eV_Å": 0, "conduction_spin_splitting_meV": 0, "conduction_spin_splitting_coefficient_α_eV_Å": 0}, "structure": {"cell": {"a": 5.143, "b": 10.024, "c": 11.97, "alpha": 99.18, "beta": 95.3, "gamma": 96.73}, "sites": [["C", "2i", 0.0197, 0.2674, 0.0952], ["C", "2i", 0.0468, 0.4016, 0.1538], ["C", "2i", 0.075, 0.6315, 0.3754], ["C", "2i", 0.0822, 0.1801, 0.4899], ["C", "2i", 0.1404, 0.7755, 0.4436], ["C", "2i", 0.1857, 0.1752, 0.1235], ["C", "2i", 0.206, 0.7584, 0.9973], ["C", "2i", 0.251, 0.4473, 0.2426], ["C", "2i", 0.2949, 0.5922, 0.3041], ["C", "2i", 0.2691, 0.0809, 0.8011], ["C", "2i", 0.3847, 0.2194, 0.2134], ["C", "2i", 0.4166, 0.3544, 0.2708], ["C", "2i", 0.4352, 0.8758, 0.7481], ["H", "2i", 0.0243, 0.0811, 0.4349], ["H", "2i", 0.1426, 0.2539, 0.4359], ["H", "2i", 0.1886, 0.8471, 0.3856], ["H", "2i", 0.1081, 0.377, 0.6808], ["H", "2i", 0.0423, 0.5592, 0.4341], ["H", "2i", 0.0667, 0.0329, 0.7701], ["H", "2i", 0.1431, 0.7837, 0.0821], ["H", "2i", 0.1653, 0.0716, 0.0773], ["H", "2i", 0.3146, 0.6605, 0.2415], ["H", "2i", 0.255, 0.1718, 0.5474], ["H", "2i", 0.3195, 0.7807, 0.5022], ["H", "2i", 0.2367, 0.8203, 0.7196], ["H", "2i", 0.2653, 0.16, 0.8743], ["H", "2i", 0.3574, 0.8394, 0.9857], ["H", "2i", 0.3527, 0.1278, 0.7331], ["H", "2i", 0.3993, 0.3918, 0.929], ["H", "2i", 0.4819, 0.6097, 0.3592], ["H", "2i", 0.4216, 0.6121, 0.6615], ["H", "2i", 0.4929, 0.0841, 0.3259], ["B", "2i", 0.1778, 0.5336, 0.9038], ["O", "2i", 0.2424, 0.4064, 0.8814], ["O", "2i", 0.3167, 0.6322, 0.9911], ["O", "2i", 0.4253, 0.9854, 0.8369]], "relaxed_in": "r²SCAN+rVV10", "starting_structure": "a measured one from the Crystallography Open Database"}, "ground_state": {"method": "r²SCAN+rVV10", "program": "dft", "energy_above_hull_meV_per_atom": 148, "magnetic_order": "none"}, "notes_on_the_results": {"notes": ["Without the coupling, neither edge is a threefold level that lies clear of the other bands, so no split-off energy is given.", "The remaining notes are on the crystal's structure and ground state.", "Its volume ends 7% smaller than in the measured structure from which it began. The calculation leaves out thermal and zero-point expansion."]}, "run_times": {"this_property": ["r²SCAN single point, 2 runs (72 atoms): 12 s (16 k-points) and 31 s (84 k-points) on 16 vCPUs (Intel Xeon).", "r²SCAN single point with band energies, 3 runs (72 atoms, 16 k-points): from 12 s (bands at 15 k-points) to 30 s (bands at 81 k-points) on 16 vCPUs (Intel Xeon), summing to 61 s.", "r²SCAN+SOC single point with band energies (72 atoms, 16 k-points, with a search for the band edges over many further k-points): 31 s on 16 vCPUs (Intel Xeon).", "Together these used 36 vCPU-minutes."]}}